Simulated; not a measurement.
{"formula": "MgMn5I12", "space_group": "C2/m", "property": "electric field gradients and quadrupole couplings", "method": {"name": "r²SCAN+U+rVV10 (U = 1.7 eV on Mn)", "program": "dft", "known_error": "In our tests on 74 crystals, none a known magnet or with a U, 83 quadrupole couplings lay typically 10% from the measured ones, but small ones can be far off, and in four salts with nearly degenerate d orbitals Fe's Mössbauer splittings were mostly 1.6 to 3 times too large."}, "notes": ["The gradients are for atoms at rest. Vzz is the tensor's principal value of largest size. A coupling is the size of eQVzz/h, for the isotope's tabulated quadrupole moment Q (Stone, IAEA, INDC(NDS)-0833, 2021). A site's number counts its element's sites in the structure's order.", "Spin–orbit coupling is left out, which can move the gradients at and beside I. In our tests it moved some heavy elements' by next to nothing, and Bi's in Bi₂Se₃ by over half.", "The gradients are those of the magnetic state, whose order, uneven filling of the orbitals or slight distortion can give a site a gradient or an asymmetry that the structure's symmetry forbids. Where it makes a site's atoms differ, the largest is given. An NQR line leaves out the hyperfine field of that order, which would split it.", "The remaining notes are on the crystal's structure and ground state.", "In our tests on five chlorides and bromides, the gap in r²SCAN with a U was up to 1.5 eV too narrow.", "With spin–orbit coupling a gap in r²SCAN+U+rVV10 is usually too narrow, so it needn't be nearer the real one than the gap without.", "r²SCAN+U+rVV10 can choose the wrong magnetic order, or give one to a crystal that really has none."], "caution": "The crystal's structure or ground state is in some doubt; see the notes after the results.", "structure": {"cell": {"a": 7.18, "b": 12.439, "c": 13.928, "beta": 99.89}, "sites": [["Mg", "2a", 0, 0, 0], ["Mn", "2d", 0, 0.5, 0.5], ["Mn", "4g", 0, 0.3333, 0], ["Mn", "4h", 0, 0.1667, 0.5], ["I", "4i", 0.1262, 0, 0.3785], ["I", "4i", 0.293, 0, 0.8784], ["I", "8j", 0.1262, 0.3333, 0.3785], ["I", "8j", 0.2073, 0.1668, 0.1216]], "relaxed_in": "r²SCAN+U+rVV10 (U = 1.7 eV on Mn)", "starting_structure": "a guess, made by putting other elements into another crystal's structure, and relaxing or resizing it with learned potentials"}, "values": {"sites": {"Mg": {"Vzz_1e21_V_per_m2": 0.0}, "Mn1": {"Vzz_1e21_V_per_m2": -0.052, "asymmetry": 0.1, "isotope": "55Mn", "quadrupole_coupling_size_MHz": 0.418, "highest_NQR_line_MHz": 0.125}, "Mn2": {"Vzz_1e21_V_per_m2": -0.045, "asymmetry": 0.07, "isotope": "55Mn", "quadrupole_coupling_size_MHz": 0.36, "highest_NQR_line_MHz": 0.108}, "Mn3": {"Vzz_1e21_V_per_m2": -0.052, "asymmetry": 0.08, "isotope": "55Mn", "quadrupole_coupling_size_MHz": 0.419, "highest_NQR_line_MHz": 0.125}, "I1": {"Vzz_1e21_V_per_m2": -4.33, "asymmetry": 0.0, "Vzz_axis": "at 55° to its shortest bond (to Mn)", "isotope": "127I", "quadrupole_coupling_size_MHz": 72.0, "highest_NQR_line_MHz": 21.6}, "I2": {"Vzz_1e21_V_per_m2": -4.71, "asymmetry": 0.39, "Vzz_axis": "at 40° to its shortest bond (to Mg)", "isotope": "127I", "quadrupole_coupling_size_MHz": 78.4, "highest_NQR_line_MHz": 22.9}, "I3": {"Vzz_1e21_V_per_m2": -4.37, "asymmetry": 0.0, "Vzz_axis": "at 55° to its shortest bond (to Mn)", "isotope": "127I", "quadrupole_coupling_size_MHz": 72.6, "highest_NQR_line_MHz": 21.8}, "I4": {"Vzz_1e21_V_per_m2": -4.72, "asymmetry": 0.38, "Vzz_axis": "at 40° to its shortest bond (to Mg)", "isotope": "127I", "quadrupole_coupling_size_MHz": 78.6, "highest_NQR_line_MHz": 22.9}}}, "ground_state": {"method": "r²SCAN+U+rVV10", "program": "dft", "energy_above_hull_meV_per_atom": 0, "magnetic_order": "ferrimagnetic", "kind_of_order_is_decided_in_this_method": false}, "notes_on_the_results": {"notes": ["By Löwdin's projections, I2's p orbital along the axis of Vzz holds 1.88 electrons, and the two across it 1.84 each on average; I3's p orbital along the axis of Vzz holds 1.86 electrons, and the two across it 1.83 each on average; I4's p orbital along the axis of Vzz holds 1.88 electrons, and the two across it 1.84 each on average. These counts move charge from anions to cations, so they compare only between sites with like neighbours, and to about 0.03 electron. In our tests an imbalance of under 0.2 electron followed the gradient poorly.", "At Mg, Vzz is under 0.005 in size, and is counted as zero.", "The remaining notes are on the crystal's structure and ground state.", "The magnetic order is undecided, since the lowest states are too close to rank with confidence.", "The ground state's band edges weren't searched for again with spin–orbit coupling, so its gap with that may be too wide."]}, "run_times": {"this_property": ["r²SCAN+U+rVV10 single point with electric field gradients (18 atoms, 96 k-points, spin-polarised): 89 s on 16 vCPUs (Intel Xeon).", "r²SCAN+U+rVV10 single point (18 atoms, 96 k-points, spin-polarised): 2.6 min on 16 vCPUs (Intel Xeon).", "Together these used 66 vCPU-minutes."]}}